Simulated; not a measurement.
{"material": "amorphous SiO₂/largely crystalline HfO₂ with an oxide layer of 50% Be and 50% Ga", "family": "dipole layers between amorphous silica and largely crystalline hafnia", "design": {"dopant": "Be", "codopant": "Ga", "share": 50}, "added_cations_1e14_per_cm2": {"Be": 3.63, "Ga": 3.63}, "method": "Learned potentials made this structure. NEP89 quenched the two films, and PET-MAD relaxed them, and then, with every mass set to 25 u, melted the middle of the stack at 5000 K, held it at 3200 K for 4.5 ps, cooled it to 1400 K in 9 ps and then to 100 K, and relaxed it. r²SCAN at 500 eV (PAW, Γ point, dipole correction) then relaxed it for up to 12 steps, towards 0.12 eV/Å. Atoms tagged 0 stayed where the potentials put them, and those tagged 2 moved as one body. The undoped stacks' and crystalline oxides' values were calculated beforehand in the DFT code, with the same PAW files. A threshold shift is the vacuum step of a blank, which is the same stack with a layer of HfO₂, less this stack's.", "check_against_measurements": "This method missed its check: for six elements, differences between mean shifts were 0.32 V off, where 0.25 was allowed and predicting no change gives 0.44. That supports a large change's direction, and not its size. The other quantities are unchecked. No measured shift was compared for Be. No measured shift was compared for Ga.", "limits": "There is no silicon channel, gate metal or fixed charge, and the layer was put at the interface by hand. The potentials have no explicit long-range electrostatics. PET-MAD's energies favour large dipoles more than r²SCAN's do, so it probably exaggerates differences between layers. The slab's free faces can set its gap. The melt's height is fixed by an assumed volume for each oxide, which the added thickness mostly repeats.", "note": "This is one small glass. Its step scatters from glass to glass by 0.6 to 1.2 V, depending on the layer, so only the mean of many is a prediction. A state's shares are as the DFT code divides it among the atoms, and another division would give other shares.", "zero_of_the_shifts": "The blank only adds HfO₂ to HfO₂, which should shift nothing, yet its vacuum step lies 0.26 ± 0.05 V from that of the stack with no layer, for an unknown cause. So the zero of these shifts is unsure by about that much, and those from the blank were mostly more negative than the measured ones.", "threshold_shift_of_all_cells_V": {"mean": 0.03, "standard_error": 0.076, "cells": 126, "mean_from_the_stack_with_no_layer": 0.293}, "r2SCAN": {"vacuum_step_hafnia_less_silica_eV": -2.006, "slab_gap_eV": 3.674, "highest_filled_state_shares": {"O": 0.94, "Si": 0.02, "Hf": 0.01, "Be": 0.02, "Ga": 0.0}, "lowest_empty_state_shares": {"O": 0.42, "Si": 0.0, "Hf": 0.56, "Be": 0.0, "Ga": 0.02}, "threshold_shift_V": 0.513, "largest_force_left_eV_per_angstrom": 0.33, "dopants": {"Be": {"effective_coordination_number": 3.27, "oxygen_bond_angstrom": 1.571, "share_of_its_oxygens_on_Si": 0.42, "share_of_its_oxygens_on_Hf": 0.67}, "Ga": {"effective_coordination_number": 3.89, "oxygen_bond_angstrom": 1.839, "share_of_its_oxygens_on_Si": 0.43, "share_of_its_oxygens_on_Hf": 0.64}}, "Si_O_Si_bridges": 37, "oxygens_on_one_Si": 23, "O_O_bonds": 0}, "HSE06_on_that_structure": {"vacuum_step_hafnia_less_silica_eV": -2.111, "slab_gap_eV": 4.81}, "structure_from_the_learned_potentials": {"cell_angstrom": [10.5, 10.5, 28.0], "elements": "O Si Si O O Si Si O O Si O O Si O O O O O Si O O O O O O O O O Si O O Si O O O Si Si O O O Si O O O Si O O Si O O Si Si Si O Si O O O O Si O O Si Si Si O Si Si O O O O Hf Hf O Hf Hf O O O Hf Hf O O O O O O O O O O Hf O O O Hf Hf Hf O O O O O O Hf O Hf O O O O O O O O O Hf Hf Hf O O O Hf O O O Hf O O Hf Hf Hf O O Hf O O Hf O O Hf O Hf O Be O Ga Ga O O O O Ga O Be Ga O Be O O Be", "tags": "100010111110100100110000101010101110111100001000010111000110101000100110121112112212122212122221121221112221121211222221211111121211212222111122111111111111111111", "positions_angstrom": [[10.147, 0.074, 9.883], [2.773, 7.508, 6.056], [5.548, 6.995, 6.86], [3.584, 1.217, 7.801], [2.114, 2.314, 9.738], [3.217, 6.475, 8.567], [10.207, 5.239, 10.593], [5.669, 2.992, 15.71], [5.741, 9.251, 11.372], [8.051, 6.776, 11.93], [7.497, 1.768, 17.984], [2.497, 7.604, 7.656], [2.101, 2.721, 16.12], [8.548, 8.969, 5.898], [0.393, 4.509, 6.635], [2.408, 10.39, 13.637], [6.854, 7.806, 7.372], [10.115, 5.268, 8.998], [3.444, 1.48, 9.428], [7.243, 3.552, 12.97], [9.142, 8.653, 8.469], [6.147, 5.694, 6.099], [2.276, 0.732, 5.669], [8.913, 0.657, 7.436], [4.802, 4.397, 13.011], [10.33, 0.14, 5.291], [2.298, 8.368, 12.057], [8.212, 4.478, 7.342], [1.724, 7.453, 10.803], [4.796, 1.503, 5.519], [0.726, 6.301, 11.288], [2.027, 4.667, 6.589], [3.028, 6.784, 10.131], [8.604, 3.26, 15.742], [4.846, 2.239, 9.812], [0.05, 9.358, 8.889], [6.028, 3.233, 9.399], [5.204, 0.727, 13.175], [7.991, 8.109, 10.983], [2.644, 2.864, 14.59], [6.69, 4.342, 6.799], [7.545, 0.778, 5.175], [4.416, 7.71, 5.904], [2.776, 3.269, 6.179], [7.236, 9.552, 10.886], [5.593, 3.934, 7.942], [2.401, 5.958, 5.621], [9.656, 5.201, 7.45], [9.346, 6.672, 6.84], [9.755, 5.585, 15.671], [8.824, 0.057, 5.904], [6.53, 6.25, 17.348], [1.423, 9.117, 13.266], [0.953, 8.356, 9.756], [1.202, 10.078, 5.996], [2.55, 5.073, 8.077], [4.798, 6.534, 8.221], [8.723, 5.571, 11.093], [6.129, 4.293, 10.616], [6.364, 1.635, 5.932], [7.558, 2.53, 9.324], [6.475, 1.238, 7.514], [9.952, 4.003, 15.254], [3.366, 1.736, 6.286], [7.773, 1.135, 8.498], [0.888, 9.844, 7.587], [6.204, 4.564, 12.209], [8.456, 7.984, 7.164], [6.737, 3.186, 5.687], [6.594, 6.156, 12.362], [7.396, 10.404, 9.531], [1.851, 8.677, 5.403], [6.047, 1.274, 16.817], [4.638, 2.246, 22.399], [1.553, 8.307, 14.666], [8.068, 3.489, 18.723], [3.026, 6.109, 17.397], [2.887, 1.097, 22.823], [4.252, 8.752, 14.148], [1.109, 6.699, 17.363], [2.885, 10.163, 21.296], [6.391, 10.162, 21.294], [0.209, 3.784, 11.05], [4.638, 3.499, 20.817], [8.897, 7.004, 13.267], [6.39, 8.789, 22.764], [9.888, 8.788, 22.775], [8.149, 8.751, 20.812], [0.594, 3.294, 16.243], [2.886, 6.35, 22.824], [4.636, 10.258, 16.889], [4.638, 0.774, 21.008], [9.886, 4.908, 21.3], [8.137, 6.026, 21.004], [6.389, 1.097, 22.822], [6.038, 7.304, 18.528], [8.277, 8.828, 18.775], [4.638, 7.496, 22.396], [4.502, 3.786, 18.69], [1.13, 8.75, 20.812], [8.14, 3.501, 20.815], [7.012, 8.853, 14.411], [8.042, 7.367, 17.265], [3.086, 3.834, 16.867], [1.137, 0.777, 21.007], [2.884, 4.91, 21.302], [4.636, 6.024, 21.009], [3.049, 9.705, 15.576], [9.866, 7.464, 19.056], [6.389, 3.538, 22.77], [3.001, 10.171, 19.043], [8.14, 0.777, 21.004], [2.97, 4.925, 19.148], [2.974, 7.555, 18.925], [1.137, 3.499, 20.82], [2.884, 8.789, 22.764], [6.388, 6.348, 22.823], [8.14, 2.244, 22.398], [6.388, 4.91, 21.299], [4.636, 8.79, 18.603], [4.639, 8.749, 20.812], [6.459, 9.849, 19.05], [5.077, 5.325, 17.406], [8.296, 7.566, 15.035], [9.651, 8.65, 15.892], [9.869, 9.95, 19.084], [4.545, 1.877, 18.17], [8.139, 7.496, 22.395], [3.56, 5.912, 15.227], [9.884, 3.536, 22.774], [4.162, 4.063, 14.812], [4.097, 9.99, 12.183], [1.134, 7.497, 22.397], [6.352, 4.242, 19.318], [9.885, 6.345, 22.825], [9.888, 10.158, 21.298], [9.888, 1.093, 22.825], [1.135, 6.025, 21.009], [1.154, 8.496, 18.726], [1.526, 9.293, 16.9], [10.452, 9.396, 12.785], [9.683, 6.024, 17.668], [2.888, 3.539, 22.775], [1.137, 2.243, 22.402], [2.471, 1.213, 16.642], [10.486, 3.1, 12.46], [6.394, 6.567, 15.671], [4.806, 7.313, 15.061], [7.278, 2.843, 14.608], [7.967, 0.028, 12.066], [9.786, 4.551, 19.009], [7.186, 1.024, 15.083], [0.346, 1.682, 11.968], [6.797, 10.448, 13.626], [3.954, 7.926, 16.69], [0.972, 2.424, 10.667], [9.866, 0.197, 11.675], [3.447, 0.206, 10.464], [0.611, 8.557, 15.866], [10.272, 3.793, 13.73], [7.707, 5.072, 17.498], [3.391, 0.792, 17.94]]}, "structure_after_r2SCAN": {"cell_angstrom": [10.5, 10.5, 28.0], "elements": "O Si Si O O Si Si O O Si O O Si O O O O O Si O O O O O O O O O Si O O Si O O O Si Si O O O Si O O O Si O O Si O O Si Si Si O Si O O O O Si O O Si Si Si O Si Si O O O O Hf Hf O Hf Hf O O O Hf Hf O O O O O O O O O O Hf O O O Hf Hf Hf O O O O O O Hf O Hf O O O O O O O O O Hf Hf Hf O O O Hf O O O Hf O O Hf Hf Hf O O Hf O O Hf O O Hf O Hf O Be O Ga Ga O O O O Ga O Be Ga O Be O O Be", "tags": "100010111110100100110000101010101110111100001000010111000110101000100110121112112212122212122221121221112221121211222221211111121211212222111122111111111111111111", "positions_angstrom": [[10.16, 0.086, 9.864], [2.773, 7.508, 6.056], [5.548, 6.995, 6.86], [3.584, 1.217, 7.801], [2.106, 2.42, 9.728], [3.217, 6.475, 8.567], [10.191, 5.309, 10.594], [5.653, 3.259, 15.79], [5.746, 9.416, 11.38], [7.991, 6.866, 11.855], [7.463, 2.19, 18.069], [2.497, 7.604, 7.656], [2.135, 2.931, 15.968], [8.548, 8.969, 5.898], [0.393, 4.509, 6.635], [2.34, 10.569, 13.488], [6.854, 7.806, 7.372], [10.115, 5.268, 8.998], [3.41, 1.544, 9.401], [7.179, 3.824, 13.102], [9.142, 8.653, 8.469], [6.147, 5.694, 6.099], [2.276, 0.732, 5.669], [8.913, 0.657, 7.436], [4.725, 4.603, 12.939], [10.33, 0.14, 5.291], [2.298, 8.455, 11.991], [8.212, 4.478, 7.342], [1.738, 7.48, 10.789], [4.796, 1.503, 5.519], [0.708, 6.363, 11.304], [2.027, 4.667, 6.589], [3.024, 6.765, 10.136], [8.564, 3.535, 16.06], [4.831, 2.254, 9.813], [0.05, 9.358, 8.889], [6.026, 3.233, 9.398], [5.188, 1.107, 12.986], [8.01, 8.249, 11.0], [2.651, 3.173, 14.448], [6.69, 4.342, 6.799], [7.545, 0.778, 5.175], [4.416, 7.71, 5.904], [2.776, 3.269, 6.179], [7.24, 9.672, 10.89], [5.593, 3.934, 7.942], [2.401, 5.958, 5.621], [9.656, 5.201, 7.45], [9.346, 6.672, 6.84], [10.064, 5.587, 15.577], [8.824, 0.057, 5.904], [6.417, 6.675, 17.081], [1.434, 9.212, 13.184], [0.956, 8.345, 9.724], [1.202, 10.078, 5.996], [2.55, 5.073, 8.077], [4.798, 6.534, 8.221], [8.699, 5.675, 11.042], [6.15, 4.28, 10.625], [6.364, 1.635, 5.932], [7.556, 2.528, 9.329], [6.475, 1.238, 7.514], [9.96, 4.005, 15.328], [3.366, 1.736, 6.286], [7.773, 1.135, 8.498], [0.888, 9.844, 7.587], [6.147, 4.703, 12.18], [8.456, 7.984, 7.164], [6.737, 3.186, 5.687], [6.498, 6.309, 12.191], [7.384, 10.399, 9.477], [1.851, 8.677, 5.403], [6.13, 1.434, 16.922], [4.675, 2.747, 22.126], [1.694, 8.418, 14.562], [8.121, 4.019, 18.351], [2.981, 6.443, 17.209], [2.924, 1.598, 22.55], [4.327, 9.096, 13.98], [1.142, 7.187, 17.021], [2.922, 10.664, 21.022], [6.427, 10.663, 21.021], [0.171, 3.868, 11.132], [4.675, 4.0, 20.544], [8.753, 7.045, 13.252], [6.427, 9.29, 22.491], [9.925, 9.289, 22.502], [8.186, 9.252, 20.539], [0.583, 3.207, 16.206], [2.922, 6.851, 22.551], [4.586, 10.538, 16.758], [4.675, 1.275, 20.735], [9.922, 5.409, 21.027], [8.174, 6.528, 20.731], [6.426, 1.598, 22.549], [5.82, 7.557, 18.33], [8.368, 9.34, 18.517], [4.674, 7.997, 22.123], [4.582, 4.129, 18.423], [1.166, 9.251, 20.539], [8.177, 4.002, 20.542], [7.154, 9.393, 14.214], [7.814, 7.935, 17.065], [3.033, 4.092, 16.739], [1.174, 1.278, 20.734], [2.921, 5.41, 21.029], [4.673, 6.525, 20.736], [3.005, 10.02, 15.418], [9.884, 7.967, 18.758], [6.426, 4.039, 22.497], [2.951, 10.538, 18.824], [8.177, 1.278, 20.73], [3.072, 5.312, 18.908], [2.926, 7.92, 18.728], [1.173, 4.0, 20.547], [2.92, 9.29, 22.49], [6.424, 6.85, 22.549], [8.177, 2.745, 22.124], [6.424, 5.411, 21.026], [4.586, 9.103, 18.374], [4.676, 9.25, 20.539], [6.475, 10.279, 18.598], [5.037, 5.631, 17.018], [8.132, 7.96, 14.839], [9.797, 8.369, 15.83], [9.942, 10.462, 18.818], [4.559, 2.173, 18.066], [8.176, 7.997, 22.122], [3.422, 6.166, 15.026], [9.92, 4.037, 22.5], [4.191, 4.335, 14.781], [4.121, 10.231, 12.127], [1.171, 7.998, 22.123], [6.398, 4.768, 19.006], [9.921, 6.846, 22.551], [9.925, 10.659, 21.024], [9.924, 1.594, 22.552], [1.172, 6.526, 20.735], [1.178, 8.981, 18.494], [1.45, 9.664, 16.639], [10.424, 9.446, 12.783], [9.606, 6.609, 17.26], [2.924, 4.04, 22.502], [1.174, 2.744, 22.129], [2.592, 1.447, 16.419], [10.389, 3.089, 12.479], [6.285, 7.009, 15.399], [4.605, 7.554, 14.813], [7.281, 3.206, 14.782], [7.985, 0.264, 11.958], [9.762, 5.162, 18.702], [7.201, 1.36, 15.092], [0.368, 1.73, 11.935], [6.81, 10.983, 13.49], [3.873, 8.231, 16.468], [0.998, 2.54, 10.7], [9.889, 0.25, 11.638], [3.36, 0.244, 10.386], [0.815, 8.387, 15.838], [9.897, 3.504, 13.818], [7.684, 5.614, 17.12], [3.463, 1.086, 17.725]]}, "run_times": ["melt and quench of 2 cells with the learned potential PET-MAD, 64 runs (162 atoms): 2,162 to 5,181 s each on 4 vCPUs (AMD EPYC, Intel Xeon).", "r²SCAN relaxation, 127 runs (162 atoms): 99 to 544 s each on 16 vCPUs (AMD EPYC, Intel Xeon).", "HSE06 single point, 4 runs (162 atoms): 390 to 727 s each on 16 vCPUs (AMD EPYC, Intel Xeon)."]}